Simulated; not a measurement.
{"formula": "Cs2RbLuCl6", "space_group": "Fm-3m", "property": "band gap", "method": {"name": "HSE06, without phonons or spin–orbit coupling, but for the values that name the coupling", "program": "dft"}, "values": {"band_gap_eV": 6.46, "gap_type": "direct", "valence_top_at": "Γ", "conduction_bottom_at": "Γ", "least_direct_gap_eV": 6.46, "band_gap_with_spin_orbit_eV": 6.44}, "structure": {"cell": {"a": 11.202}, "sites": [["Cs", "8c", 0.25, 0.25, 0.25], ["Rb", "4a", 0, 0, 0], ["Lu", "4b", 0.5, 0.5, 0.5], ["Cl", "24e", 0.2713, 0, 0]], "relaxed_in": "r²SCAN+rVV10", "starting_structure": "a calculated one from the Materials Project"}, "ground_state": {"method": "r²SCAN+rVV10", "program": "dft", "energy_above_hull_meV_per_atom": 33, "band_gap_eV": 5.75, "magnetic_order": "none"}, "notes_on_the_results": {"notes": ["The gap with spin–orbit coupling is HSE06's, less the 0.02 eV that the coupling takes from the gap in r²SCAN on this structure."], "on_the_method": {"known_error": "In our tests on 19 halides to which it gave over 6 eV, HSE06 was 2 eV narrower than the measured gap on average."}}, "run_times": {"this_property": ["HSE06 single point with band energies (10 atoms, 16 k-points, bands at 2 k-points): 12 s on 16 vCPUs (Intel Xeon).", "r²SCAN single point, 2 runs (10 atoms): 9 s (5×5×5 k-mesh) and 11 s (3×3×3 k-mesh) on 4 vCPUs (Intel Xeon).", "r²SCAN single point with band energies, 2 runs (10 atoms, 3×3×3 k-mesh): 6 s (bands at 2 k-points) and 15 s (bands at 20 k-points) on 4 vCPUs (Intel Xeon).", "r²SCAN+SOC single point with band energies (10 atoms, 3×3×3 k-mesh, with a search for the band edges over many further k-points): 8 s on 16 vCPUs (Intel Xeon).", "Together these used 8.1 vCPU-minutes.", "Of these, the runs added for a study of the band edges with spin–orbit coupling (methods run: r²SCAN, r²SCAN+SOC) used 4.9 vCPU-minutes.", "A calculation may also rest on runs that weren't added for it."]}}